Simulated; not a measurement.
{"formula": "CaY2", "space_group": "P-3m1", "property": "a calculation that gave no result", "of": {"calculation": "magnetocrystalline anisotropy", "settings": {"functional": "r2SCAN", "self-consistent": false}}, "method": {"name": "magnetocrystalline anisotropy, for the crystal as relaxed in r²SCAN", "program": "dft"}, "notes": ["The remaining notes are on the crystal's structure and ground state.", "r²SCAN can give a metal moments that are too large, or that the real one lacks, and can choose the wrong order."], "caution": "The crystal's structure or ground state is in some doubt; see the notes after the results.", "structure": {"cell": {"a": 3.684, "c": 9.226}, "sites": [["Ca", "1a", 0, 0, 0], ["Y", "2d", "1/3", "2/3", 0.3469]], "relaxed_in": "r²SCAN", "starting_structure": "a calculated one from the Alexandria database"}, "ground_state": {"method": "r²SCAN", "program": "dft", "energy_above_hull_meV_per_atom": 74, "magnetic_order": "antiferromagnetic"}, "notes_on_the_results": {"notes": ["The anisotropy is not settled, since the spins' response to spin–orbit coupling could not be solved.", "The remaining notes are on the crystal's structure and ground state.", "Another structure of this formula, one built by analogy in space group C2/m, lies 21 meV per atom below the crystal."]}, "run_times": {"this_calculation": ["r²SCAN single point with force-theorem magnetic anisotropy, stopped by an error, 2 runs (6 atoms, 200 k-points, spin-polarised): 38 to 42 s each on 16 vCPUs."]}}